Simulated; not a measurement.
{"formula": "BiInO3", "space_group": "Pnma", "property": "core-level binding energy in X-ray photoemission", "of": {"line": "In 3d5/2"}, "method": {"name": "HSE06 without the valence electrons' spin–orbit coupling, with a core electron taken out of one atom in a supercell of 80 atoms, and the valence electrons relaxed (ΔSCF)", "program": "dft", "known_error": "In our tests without moments, this calculation in HSE06 put 15 measured lines of elements past Ti too low by 0.4 to 2.8 eV, so only differences between one element's crystals should be set against measurements."}, "notes": ["The hole leaves the supercell charged. The DFT code adds 0.35 eV for its periodic images, with the electrons' permittivity of 5.6 to 5.8 that it gives in r²SCAN.", "Counted from the valence band's top, an energy tells as much of that top as of the atom's charge, and a spectrum that is counted from the Fermi level would lie higher.", "The energies are the calculation's own, with no measured line to set their scale. In the supercell, the DFT code's search for a lower state of the electrons was off. Satellites, vibrations and surfaces are left out.", "The remaining notes are on the crystal's structure and ground state.", "A real form can lie above another if it is made at high pressure or temperature. DFT can also misrank two forms, as r²SCAN puts rutile above anatase, and hcp Co above bcc.", "With spin–orbit coupling a gap in r²SCAN is usually too narrow, so it needn't be nearer the real one than the gap without."], "structure": {"cell": {"a": 6.038, "b": 8.125, "c": 5.6}, "sites": [["Bi", "4c", 0.0409, 0.25, 0.4881], ["In", "4a", 0, 0, 0], ["O", "4c", 0.4548, 0.25, 0.6327], ["O", "8d", 0.1842, 0.5576, 0.6701]], "relaxed_in": "r²SCAN", "starting_structure": "a calculated one from the Materials Project"}, "values": {"binding_energy_from_the_valence_band_top_eV": 440.09, "counted_from": "the valence band's top"}, "ground_state": {"method": "r²SCAN", "program": "dft", "energy_above_hull_meV_per_atom": 36, "magnetic_order": "none"}, "notes_on_the_results": {"notes": ["The same calculation in plain r²SCAN gives 442.91 eV. Part of that difference is the core's own, and alike in all of the element's crystals.", "The remaining notes are on the crystal's structure and ground state.", "Another structure of this formula, one from the Materials Project in space group Pna2_1, lies 8 meV per atom below the crystal.", "Without spin–orbit coupling, a wide gap in r²SCAN of an oxide of Bi is typically within about 10% of the measured edge of absorption."]}, "run_times": {"this_property": ["HSE06 single point (20 atoms, 16 k-points): 20 s on 16 vCPUs (AMD EPYC).", "r²SCAN DFPT permittivity and Born charges with their ground state (20 atoms, 36 k-points, further k-points of its own for the field's response): 21 s on 16 vCPUs (AMD EPYC).", "pydefect, image-charge correction: 2 s on 4 vCPUs (AMD EPYC).", "HSE06 ΔSCF core-level binding energy from a ground state and a spin-polarised core-hole run (80 atoms, 4 k-points): 37 min on 32 vCPUs (AMD EPYC).", "r²SCAN single point (20 atoms, 16 k-points): 8 s on 4 vCPUs (AMD EPYC).", "r²SCAN ΔSCF core-level binding energy from a ground state and a spin-polarised core-hole run (80 atoms, 4 k-points): 84 s on 16 vCPUs (AMD EPYC).", "Together these used 20 vCPU-hours."]}}